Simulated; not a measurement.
{"formula": "ZnFe2O4", "space_group": "Fd-3m", "property": "the optical frequencies, with the atoms that move in each", "method": {"name": "lattice dynamics at Γ, starting from the crystal as relaxed in PBEsol", "program": "our DFT code", "run_in": "PBEsol", "as_run": ["Our DFT code calculated the vibrations at Γ by perturbation theory in PBEsol, for the relaxed crystal, in its magnetic order."], "in_general": "The harmonic frequencies at the zone centre of the primitive cell are calculated in the ground state's own method and magnetic order, for a metal or an insulator. They leave out the longitudinal shift, anharmonicity and the rest of the zone, so they can't show that a crystal is stable. Against 15 or more crystals' measurements, r²SCAN's and HSE06's highest frequency was typically 2 or 3% off, more if soft. Our DFT code gives the force constants, or VASP the forces on displaced atoms, from which our own scripts take them. The scripts impose the crystal's symmetry and the acoustic sum rule, and find the modes.", "caveats": ["The ground state's runs didn't search the filling of the open d or f shell, so a state of lower energy, perhaps with a gap, may have been missed."]}, "notes": ["Our DFT code calculated the vibrations at Γ by perturbation theory in PBEsol, for the relaxed crystal, in its magnetic order."], "structure": {"origin_choice": 2, "cell": {"a": 8.067}, "sites": [["Zn", "8a", 0.125, 0.125, 0.125], ["Fe", "16d", 0.5, 0.5, 0.5], ["O", "32e", 0.2633, 0.2633, 0.2633]], "relaxed_in": "PBEsol", "starting_structure": "a measured one from the Crystallography Open Database"}, "values": {"lowest_optical_vibration_at_Γ_in_cm⁻¹": 77, "highest_vibration_at_Γ_without_the_longitudinal_shift_in_cm⁻¹": 693}, "notes_on_the_results": {"notes": ["Optical vibrations at Γ in cm⁻¹, each with the element that has the largest share of its kinetic energy: 77 (×3, 50% Fe), 178 (×3, 94% Zn), 224 (×3, 77% Fe), 276 (×2, 90% Fe), 288 (×3, 51% Fe), 331 (89% Fe), 395 (×3, 100% O), 423 (×2, 100% O), 470 (×3, 98% O), 471 (×3, 77% O), 485 (×2, 90% O), 525 (×3, 62% O), 598 (×3, 96% O), 645 (×3, 83% O), 651 (89% O), 693 (100% O).", "Each element's frequency in cm⁻¹, if one of its atoms moved in every primitive cell, all in step, with the other atoms held, as a root mean square over sites and directions: Zn 215, Fe 321 and O 497. The root mean square of all the frequencies at Γ, with the three acoustic ones as zero, is 421 cm⁻¹."]}, "run_times": {"this_calculation": ["Our DFT code, PBEsol DFPT Γ-point phonons with their ground state (14 atoms, 9×9×9 k-mesh, spin-polarised): 7.1 min on 16 vCPUs (Intel Xeon)."]}}